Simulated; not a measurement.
{"formula": "Cs3Pd2Cl7", "space_group": "I4/mmm", "property": "effective masses", "method": {"name": "r²SCAN+rVV10 without spin–orbit coupling or phonons, as the bare bands' conductivity masses, averaged over each edge's carriers at 300 K", "program": "The DFT code and BoltzTraP2 26.3.1", "known_error": "We have no test on magnets, whose masses depend strongly on the functional."}, "notes": ["A carrier's mass is the harmonic mean over directions.", "The distance to the next band is the least at one k-point, among the states within 0.1 eV of the edge.", "The moments are held in their order, which a real crystal may have lost at 300 K. Another order, even of nearly the same energy, can halve or double a heavy mass.", "The remaining notes are on the crystal's structure and ground state.", "Without a U, the gap in r²SCAN+rVV10 of a compound with moments on an open d shell can be several times too narrow.", "r²SCAN+rVV10 can choose the wrong magnetic order, or give one to a crystal that really has none."], "caution": "Some of these results are doubtful; see the notes after them.", "structure": {"cell": {"a": 5.016, "c": 26.625}, "sites": [["Cs", "2a", 0, 0, 0], ["Cs", "4e", 0, 0, 0.1828], ["Pd", "4e", 0, 0, 0.4064], ["Cl", "2b", 0, 0, 0.5], ["Cl", "4e", 0, 0, 0.3128], ["Cl", "8g", 0, 0.5, 0.0931]], "relaxed_in": "r²SCAN+rVV10", "starting_structure": "a calculated one from the Alexandria database"}, "values": {"electron_mass_mₑ": 1.5, "electron_masses_by_direction_mₑ": {"in the ab plane": 1.0, "along c": 19}, "electron_density_of_states_mass_mₑ": 2.4, "effective_density_of_conduction_states_at_300_K_per_cm3": 9.2e+19, "distance_to_the_next_conduction_band_of_its_spin_eV": 0.13, "hole_mass_mₑ": 0.49, "hole_masses_by_direction_mₑ": {"in the ab plane": 0.33, "along c": 9.5}, "hole_density_of_states_mass_mₑ": 3.4, "effective_density_of_valence_states_at_300_K_per_cm3": 1.5e+20, "distance_to_the_next_valence_band_of_its_spin_eV": 0.0}, "ground_state": {"method": "r²SCAN+rVV10", "program": "dft", "energy_above_hull_meV_per_atom": 0, "magnetic_order": "antiferromagnetic"}, "notes_on_the_results": {"notes": ["Two bands of one spin meet at the valence top, to within 5 meV.", "The gap of these bands, 0.79 eV, is well under HSE06's, 1.95, so their edges may be other states than the real ones, or have other shapes.", "The magnetic cell is twice as large as the crystal's primitive cell. That folds the bands, so the next band can be the same one, brought from another wavevector."]}, "run_times": {"this_property": ["r²SCAN+rVV10 single point with band energies, 7 runs (24 atoms, 72 k-points, spin-polarised): from 27 s (bands at 2 k-points) to 3.4 min (bands at 320 k-points) on 16 vCPUs (Intel Xeon), summing to 15 min.", "BoltzTraP2, band interpolation and Boltzmann transport (24 atoms, 14 bands, 641 irreducible k-points): 9 s on 4 vCPUs (AMD EPYC).", "Together these used 3.9 vCPU-hours."]}}